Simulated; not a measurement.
{"formula": "SrPb2MnBr8", "space_group": "P2/m", "property": "relaxed structure and formation energy", "method": {"name": "r²SCAN+U+rVV10 (U = 1.7 eV on Mn)", "program": "dft", "known_error": "On oxides and halides with a U in our tests, it missed measured formation enthalpies by 0.03 eV per atom and volumes by 2% on average. Its competing phases and elements may have used any of our builds. Put on one zero, their energies agreed within 0.13 meV per atom in nine of ten, but about one magnetic run in fifty ended in another state."}, "notes": ["A learned potential took the relaxation's first steps, and DFT finished it. No distortion of lower symmetry was looked for, except any that an order of spins or orbitals brings, so the crystal may be unstable against one.", "The values with spin–orbit coupling rest on a further run, with no atom moved and the spins started along c. All the others leave it out. In our tests on four compounds of Pb, formation energies lay 0.12 eV per atom below measured enthalpies on average without the coupling, and 0.03 below with it.", "The hull is built from a list of measured and predicted phases of these elements, in the same method. Most of those were relaxed by a learned potential and then loosely by DFT, which in a few left the potential's cell as it was.", "The energies of the metals with a U, and of O₂, F₂ and Cl₂, each have a shift that is fitted to measured formation enthalpies.", "A label such as Br1 counts that element's sites, in the structure's order.", "Our list of phases has no other structure of this formula, so none was compared.", "Its gap is called direct or indirect in the zone of the magnetic cell, which is twice as large as the crystal's primitive cell and folds its bands.", "In our tests on five chlorides and bromides, the gap in r²SCAN with a U was up to 1.5 eV too narrow.", "With spin–orbit coupling a gap in r²SCAN+U+rVV10 is usually too narrow, so it needn't be nearer the real one than the gap without.", "r²SCAN+U+rVV10 can choose the wrong magnetic order, or give one to a crystal that really has none."], "structure": {"cell": {"a": 6.622, "b": 8.728, "c": 6.983, "beta": 90.39}, "sites": [["Sr", "1a", 0, 0, 0], ["Pb", "2l", 0.5, 0.2636, 0.5], ["Mn", "1b", 0, 0.5, 0], ["Br", "2m", 0.2504, 0, 0.6419], ["Br", "2n", 0.2228, 0.5, 0.6731], ["Br", "4o", 0.2397, 0.2761, 0.1417]], "relaxed_in": "r²SCAN+U+rVV10 (U = 1.7 eV on Mn)", "before_relaxation": {"source": "a calculated one from the Alexandria database", "space_group": "P2/m", "cell": {"a": 6.749, "b": 8.876, "c": 7.094, "beta": 90.59}, "sites": [["Sr", "1a", 0, 0, 0], ["Pb", "2l", 0.5, 0.2643, 0.5], ["Mn", "1b", 0, 0.5, 0], ["Br", "2m", 0.2614, 0, 0.6519], ["Br", "2n", 0.2359, 0.5, 0.6834], ["Br", "4o", 0.2255, 0.2788, 0.15]]}}, "values": {"formation_energy_eV_per_atom": -1.389, "energy_above_hull_meV_per_atom": 59, "band_gap_eV": 3.41, "gap_is_direct": true, "least_direct_gap_eV": 3.41, "density_g_per_cm3": 4.92, "volume_Å3_per_atom": 33.63, "magnetic_order": "antiferromagnetic", "kind_of_order_is_decided_in_this_method": true, "net_moment_μB_per_formula_unit": 0.0, "formation_energy_with_spin_orbit_eV_per_atom": -1.34, "band_gap_with_spin_orbit_eV": 2.73, "dimensions_of_bonding": 3, "is_polar": false, "nearest_neighbours_Å": {"Mn–Br": 2.7, "Pb–Br": 3.01, "Sr–Br": 3.01}, "neighbours": {"Sr": "6 Br (2 at 3.01 and 4 at 3.05 Å) [SrBr₆ octahedron, angles 75 to 105°]", "Pb": "6 Br (2 at 3.01, 2 at 3.02 and 2 at 3.03 Å) [PbBr₆ octahedron, angles 80 to 94°]", "Mn": "6 Br (4 at 2.70 and 2 at 2.73 Å) [MnBr₆ octahedron]", "Br1": "2 Pb at 3.01 Å and 1 Sr at 3.01 Å", "Br2": "1 Mn at 2.73 Å and 2 Pb at 3.02 Å", "Br3": "1 Mn at 2.70 Å, 1 Pb at 3.03 Å and 1 Sr at 3.05 Å"}, "lowest_mixture_of_other_formulas": [{"formula": "PbBr2", "space_group": "Pnma", "share_of_atoms": 0.5, "formation_energy_eV_per_atom": -1.055, "structure_is_from": "the Materials Project"}, {"formula": "Sr2MnBr6", "space_group": "P2_1/c", "share_of_atoms": 0.375, "formation_energy_eV_per_atom": -2.037, "structure_is_from": "Alexandria"}, {"formula": "MnBr2", "space_group": "P-3m1", "share_of_atoms": 0.125, "formation_energy_eV_per_atom": -1.259, "structure_is_from": "the Materials Project"}], "energy_above_that_mixture_meV_per_atom": 59}, "notes_on_the_results": {"notes": ["Through its 6 Br, Sr shares edges with 2 Mn, and corners with 8 Pb. Through its 6 Br, Pb shares edges with 2 Pb, and corners with 4 Sr and 4 Mn. Through its 6 Br, Mn shares edges with 2 Sr, and corners with 8 Pb.", "The formation energy is relative to fcc Sr (ferromagnetic in r²SCAN+rVV10, unlike the real metal; the moments lower that metal by about 8 meV per Sr atom), fcc Pb, Mn's fitted energy and solid Br₂.", "Occupations of the d shells' natural orbitals, out of 1 for each spin, with U = 1.7 eV on Mn: Mn, majority 1.00 × 3, 0.99 × 2 and minority 0.10, 0.09, 0.02 × 3."]}, "run_times": {"relaxation_and_ground_state": ["The learned potential PET-OMat, first guess at the structure, which DFT may not use (12 atoms): 12 s on 4 vCPUs (AMD EPYC).", "r²SCAN+U+rVV10 single point, 3 runs (12 atoms, spin-polarised): from 14 s (24 k-points) to 17 s (16 k-points, light settings) on 4 vCPUs (Intel Xeon), summing to 46 s.", "r²SCAN+U+rVV10 single point, 10 runs (spin-polarised): from 8 s (24 atoms, 8 k-points, light settings) to 32 s (24 atoms, 54 k-points) on 16 vCPUs, summing to 2.0 min.", "r²SCAN+U+rVV10 relaxation (12 atoms, 24 k-points, spin-polarised, 6 steps): 11 s on 16 vCPUs (Intel Xeon).", "r²SCAN+U+rVV10 single point with band energies, 4 runs (24 atoms, spin-polarised): from 18 s (8 k-points, bands at 9 k-points) to 92 s (54 k-points, bands at 37 k-points) on 16 vCPUs (Intel Xeon), summing to 3.5 min.", "r²SCAN+U+rVV10+SOC single point with band energies, 2 runs (24 atoms, 8 k-points): 46 s (bands at 9 k-points) and 77 s (with a search for the band edges over many further k-points) on 16 vCPUs (Intel Xeon).", "Together these used 2.1 vCPU-hours."]}}